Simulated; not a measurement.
{"step": "Ir(EtCp)(chd)* + O* → Ir(chd)* + cyclo[C(CH2CH3)(O)CHCHCHCH]*", "abbreviations": {"EtCp": "ethylcyclopentadienyl, C7H9", "chd": "1,3-cyclohexadiene, C6H8"}, "face": "Ir(111)", "about": "Part of a network of reactions for the thermal atomic layer deposition of Ir on itself. The slab was cut from the crystal at rev-vdW-DF2's lattice (a = 3.859 Å), and is 11.1 Å thick, with its lowest 67% of atoms held. In rev-vdW-DF2's tests of this slab with Cl, CO and an adatom, a finer k-mesh than the energies' moved an energy of adsorption by up to 0.02 eV (1.0%), a wider cell (where the site was the same) by 0.05 eV (2.3%), and more held layers by 0.06 eV (2.9%), where the percentages are of those energies' mean size.", "method": "Plane-wave PAW DFT in our DFT code. rev-vdW-DF2 made the structures and vibrations, from starts that learned potentials proposed, and r²SCAN+rVV10, optB88-vdW and RPBE are single points on those structures. optB88-vdW is close kin to rev-vdW-DF2, so their agreement shows little, and RPBE has no dispersion, so it binds large fragments too weakly. A star marks what is adsorbed. Each fragment is alone in its cell on a clean face, where a film that grows is crowded and rough. Energies are electronic, with no zero-point energy unless they say so. The slab is Ir150, with its lowest 100 atoms held, in a cell of 1.61 nm² by 32.5 Å, with a dipole correction. Its k-mesh is 2×2 shifted for structures and 3×3 shifted for energies, which are extrapolated from a Gaussian smearing of 0.2 eV. Each energy had a search for lower electronic states. rev-vdW-DF2's also tested for a magnet, and the other methods have spin only where it found one. Wavenumbers are with the slab held still, so by the reduced mass the stretch of a bond to one of its atoms is too low, by up to about half where that atom is much the lighter. Reactants and products are each at their lowest found, and apart, from runs that aren't among those timed here. For a metal complex that any cycle doses, a whole silane, H2, O2, O3 and N2O, that is only among the forms in which it lands from the gas. Atoms count as bonded within 1.22 times the sum of their covalent radii plus 0.1 Å, and hollows of different stacking aren't told apart.", "search": "The learned potential PET-MAD began 64 scans, and refined the lowest. Another learned potential climbed from 32 copies of the lowest tops. DFT tried 4 of the lowest paths, and a lower one may exist. Moves between sites and conformers are taken to be faster than the step. One calculator jumped between all these structures, which is the likely cause of any warning on its trajectory's energy.", "known_errors": ["Against 15 barriers of small molecules on Ru, Rh, Ir and NiAl, derived from measurements (three are those of functionals that match molecular beams, one of them RPBE), the mean absolute error was 0.41 eV (46% of the mean size) in rev-vdW-DF2, 0.50 (55%) in r²SCAN+rVV10, 0.35 (39%) in optB88-vdW and 0.16 (18%) in RPBE. On average rev-vdW-DF2 put the 7 from the gas 0.56 eV (77%) too low, the 5 splittings on the surface 0.29 eV (31%) too low and the 3 recombinations 0.28 eV (22%) too high. In rev-vdW-DF2, 29 differences between them of over 0.2 eV (0.87 on average) were 58% off, and 86% had the right sign. So rev-vdW-DF2 missed our pass mark (0.2 eV and 25%, with differences under 50% off and 85% right in sign). RPBE met it. Trends between faces are barely tested. No measured case had a halogen, a precursor or a large ligand, or was on Mo or a silicide.", "In all 26 whole reactions that were checked against tabulated enthalpies (of metal halides, carbonyls and RuO₄), all four methods put the way from the gaseous precursor to the film too far uphill, by a mean 1.6 to 1.9 eV a molecule (47% to 57% of the mean size). Their spread doesn't show this error, and how it's shared among the steps is unknown.", "A random 162 steps were searched again on PET-MAD alone, about three times as hard and from another seed. In rev-vdW-DF2 its top was over 0.1 eV lower (about 14% of a typical barrier) in 24, and that much higher in 11. Only 10 of the lower ones were converged saddles that lead to the products, and those were at most 0.5 eV lower.", "As a test of the program alone, VASP made r²SCAN+rVV10 single points on the same structures for 1099 steps of smaller fragments without spin. Its barriers differed from our DFT code's by a mean 0.004 eV (0.6% of their mean size), and by at most 0.03."], "outcome": "On the lowest proposed path DFT couldn't converge this step's saddle, so the barrier is only an estimate, which may be too high or too low. The top is no stationary point: DFT relaxed it with its reacting coordinates held where PET-MAD's path was highest, and with springs on any other bond within the adsorbate that was about to part. Its distances from the slab were held too, as a first relaxation slid away from that point or was otherwise unsound. ", "reaction_energy_eV": {"rev-vdW-DF2": -2.47, "r²SCAN+rVV10": -2.6, "optB88-vdW": -2.35, "RPBE": -2.02, "range": "0.58 eV, 25% of their mean size (0.25 eV without RPBE)", "signs": "agree"}, "in_rev-vdW-DF2": {"apart": {"Ir(EtCp)(chd)*": "C to 1 Ir", "O*": "O to 3 Ir", "Ir(chd)*": "Ir to 3 Ir", "cyclo[C(CH2CH3)(O)CHCHCHCH]*": "O to 1 Ir; C to 1 Ir (×4)"}, "at_the_top": {"bonds_to_the_slab_Å": {"C12–Ir(s)": [2.17], "C14–Ir(s)": [2.1], "C16–Ir(s)": [2.17], "O32–Ir(s)": [2.04, 2.05, 2.07]}, "own_bonds_Å": {"C2–C6": 1.54, "C6–C9": 1.49, "C9–C10": 1.39, "Ir1–C12": 2.24, "C10–C12": 1.47, "C12–H13": 1.15, "Ir1–C14": 2.36, "C12–C14": 1.53, "Ir1–H15": 1.89, "C14–H15": 1.19, "C9–C16": 1.47, "C14–C16": 1.51, "Ir1–C18": 2.11, "Ir1–C20": 2.1, "C18–C20": 1.44, "Ir1–C22": 2.1, "C20–C22": 1.44, "C22–C24": 1.52, "C24–C27": 1.54, "Ir1–C30": 2.13, "C18–C30": 1.43, "C27–C30": 1.52}, "bader_charge_e": -0.59, "bader_charges_e": {"Ir1": 0.45, "C2": 0.03, "C6": 0.07, "C9": -0.01, "C10": -0.07, "C12": -0.23, "C14": -0.17, "C16": -0.09, "C18": -0.08, "C20": -0.09, "C22": -0.06, "C24": 0.06, "C27": 0.06, "C30": -0.06, "O32": -0.8}, "work_function_eV": {"clean": 5.75, "with_it": 4.11}, "d_band_centre_of_the_bonded_atoms_when_clean_eV": -2.13, "largest_move_of_a_slab_atom_Å": 0.11, "wavenumbers_cm-1": "52i 28 31 34 48 69 76 84 97 138 145 159 194 243 258 273 348 357 375 393 421 424 446 493 504 508 572 586 602 623 647 722 752 766 782 798 828 831 854 862 869 875 901 906 926 939 950 979 995 999 1006 1024 1042 1047 1052 1098 1125 1152 1165 1174 1222 1223 1242 1245 1279 1290 1298 1313 1327 1353 1380 1396 1412 1414 1439 1442 1446 1448 1471 2178 2528 2918 2921 2931 2937 2966 2979 2986 3004 3008 3015 3041 3043 3081 3092 3104"}}, "notes": ["Ir(EtCp)(chd)* is taken as it lands from the gas, with no full bond from its Ir to the slab. A form with one may be much lower, and may be the one in which it lands on another face.", "Whatever has over nine atoms other than H is in a wider cell than the rest. Each energy is taken against its own cell's clean slab."], "run_times": ["a search for a fragment's poses with the learned potential PET-MAD (181 atoms): 1,815 s on 16 vCPUs (AMD EPYC).", "a search for a step's saddles with the learned potential PET-MAD (182 atoms): 13,328 s on 16 vCPUs (AMD EPYC).", "rev-vdW-DF2 search for a saddle and its ends in our DFT code, with the learned potential PET-MAD choosing the steps (182 atoms): 29,898 s on 16 vCPUs (AMD EPYC).", "rev-vdW-DF2 relaxation of a slab in our DFT code (150 atoms): 177 s on 16 vCPUs (AMD EPYC).", "a run of our DFT code that needed more memory, 2 runs (150 to 182 atoms): 257 to 1,103 s each on 16 vCPUs (AMD EPYC, Intel Xeon).", "rev-vdW-DF2 single point on a slab in our DFT code, with a search for lower electronic states, 2 runs (150 to 182 atoms): 979 to 2,424 s each on 32 vCPUs (AMD EPYC, Intel Xeon).", "r²SCAN+rVV10 single point on a slab in our DFT code, with a search for lower electronic states, 2 runs (150 to 182 atoms): 796 to 1,051 s each on 16 vCPUs (AMD EPYC).", "optB88-vdW single point on a slab in our DFT code, with a search for lower electronic states, 2 runs (150 to 182 atoms): 234 to 928 s each on 16 vCPUs (AMD EPYC, Intel Xeon).", "RPBE single point on a slab in our DFT code, with a search for lower electronic states, 2 runs (150 to 182 atoms): 158 to 264 s each on 16 vCPUs (AMD EPYC).", "rev-vdW-DF2 single point on a slab in our DFT code, with a search for lower electronic states (150 atoms): 92 s on 16 vCPUs (AMD EPYC).", "searches for saddles and their ends with a learned potential, and not DFT (182 atoms): 40 s on one shared H100.", "rev-vdW-DF2 relaxation of a held top in our DFT code, with the learned potential PET-MAD choosing the steps (182 atoms): 868 s on 16 vCPUs (Intel Xeon).", "rev-vdW-DF2 force constants of an adsorbate by finite differences in our DFT code, 6 runs (182 atoms): 1,728 to 4,591 s each on 16 vCPUs (AMD EPYC, Intel Xeon)."]}